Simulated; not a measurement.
{"formula": "Zn3OF4", "space_group": "Cc", "property": "refractive index and optical absorption", "method": {"name": "r²SCAN by independent particles, moved to HSE06's gap, without excitons, local fields, phonons or spin–orbit coupling", "program": "dft", "known_error": "In our tests on 54 crystals with direct gaps over 1.2 eV, it missed the refractive index measured below the gap by 3% on average, while Abbe numbers were about a quarter too high, and absorption near the edge was often only half the measured."}, "notes": ["The onsets share the error of HSE06's gap. In our tests on 31 oxides and halides of Zn, Cd, Ga, In, Ge, Sn or Sb, HSE06's gap was nearly always narrower than the measured one, by 0.55 eV on average.", "The remaining notes are on the crystal's structure and ground state.", "The gap of a halide in r²SCAN is typically 25 to 35% too narrow, by our tests."], "values": {"refractive_index_at_long_wavelengths": 1.62, "electronic_permittivity": 2.64, "refractive_index_at_589_nm": 1.64, "refractive_index_at_589_nm_by_polarisation": {"at 11° from c": 1.62, "at 31° from a": 1.65, "along b": 1.66}, "birefringence_at_long_wavelengths": 0.038, "birefringence_at_589_nm": 0.038, "abbe_number": 43, "onset_of_direct_absorption_at_1_per_μm_eV": 4.05, "onset_above_band_gap_eV": 0.17, "onset_of_direct_absorption_at_10_per_μm_eV": 6.32, "direct_absorption_at_589_nm_per_μm": 0, "efficiency_of_an_ideal_solar_cell_0.5_μm_thick_by_direct_absorption_percent": 0.0}, "structure": {"cell": {"a": 10.22, "b": 5.294, "c": 7.334, "beta": 110.63}, "sites": [["Zn", "4a", 0, 0.0063, 0], ["Zn", "4a", 0.1255, 0.4791, 0.2233], ["Zn", "4a", 0.3392, 0.0053, 0.2684], ["O", "4a", 0.1678, 0.16, 0.1479], ["F", "4a", 0.0631, 0.3505, 0.4464], ["F", "4a", 0.3124, 0.3556, 0.8497], ["F", "4a", 0.3908, 0.1663, 0.5466], ["F", "4a", 0.489, 0.2716, 0.2438]], "relaxed_in": "r²SCAN", "starting_structure": "a calculated one from the Alexandria database"}, "ground_state": {"method": "r²SCAN", "program": "dft", "energy_above_hull_meV_per_atom": 95, "magnetic_order": "none"}, "notes_on_the_results": {"notes": ["Every transition is moved up by 1.33 eV, which makes the least direct gap 3.92 eV, as in HSE06. The band gap in HSE06 is 3.88 eV, and without phonons nothing is absorbed between the two.", "The transition across r²SCAN's least direct gap, at Γ, is weak: its Kane energy 2|p|²/m is 0.56 eV, as a mean over polarisations. No transition at that point up to 3.0 eV higher has a mean Kane energy of 1 eV.", "Some polarisation reaches 1 per μm at 3.94 eV, and at 4.46 eV all of them do, a spread of 0.52 eV. The first polarisation lies at 12° from c and the last nearly perpendicular to the bc plane, 87° apart.", "Up to 11 eV, the mean ε₂, smoothed by 0.1 eV, has a peak of 1.5 at 9.6 eV."]}, "run_times": {"this_property": ["HSE06 single point with band energies (16 atoms, 75 k-points, bands at 5 k-points): 30 s on 16 vCPUs (AMD EPYC).", "r²SCAN single point with independent-particle optics (16 atoms, 98 k-points, 113 bands, k·p interpolation between the k-points): 52 s on 4 vCPUs (AMD EPYC).", "r²SCAN single point with independent-particle optics (16 atoms, 98 k-points, 1 k-point for the optics, 25 empty bands): 29 s on 4 vCPUs (AMD EPYC).", "Together these used 13 vCPU-minutes."]}}